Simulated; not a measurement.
{"formula": "LaBiCu2O2S2", "space_group": "P4mm", "property": "point defect", "of": {"defect": "Mn on Cu's site"}, "method": {"name": "HSE06 supercell at one k-point, with the atoms held where r²SCAN left them after a search in PBEsol, and corrected for its size", "program": "VASP 6.6.1, with our DFT code for the band gap and the permittivities, and pydefect 0.10.1 for the correction", "known_error": "Twelve levels of V to Ni in five semiconductors, none an oxide or halide, lay 0.2 eV too near the valence band on average and up to 0.75."}, "notes": ["Charges from +4 to 0 were calculated, in a supercell of 64 atoms whose images lie 11.1 Å apart. There, at one mean-value k-point, away from Γ, VASP relaxed 27 defect structures with PBEsol, and then, with r²SCAN, the best at each charge that the defect held. A relaxation stops, often at its first step in the second functional, once it is predicted to gain under 4 meV more in the first or 8 meV in the second, and that gain is counted. One that runs out of steps may have up to 50 meV left. The size correction (after Kumagai and Oba) uses a static permittivity of 22 to 44 by axis.", "Where Mn has a partly filled d or f shell, its levels are less sure, since its structures and spins come from semilocal functionals, and a hybrid too can misplace such a shell.", "Only the nearest neighbours are listed, so longer bonds may be left out.", "The remaining notes are on the crystal's structure and ground state.", "r²SCAN binds monovalent Cu in oxides too weakly against divalent Cu and the metal, by about 0.1 eV for each Cu atom in our test against measurement. So it makes Cu₂O unstable against CuO and Cu, though the real one is stable.", "The ground state's two gaps alone don't show whether spin–orbit coupling has inverted the bands.", "r²SCAN puts Cu's and Ag's filled d levels too high, so such a compound's gap is typically 0.6 to 1.1 eV too narrow, and can close.", "With spin–orbit coupling a gap in r²SCAN is usually too narrow, unless the bands are inverted, so it needn't be nearer the real one than the gap without."], "caution": "Some of these results are doubtful; see the notes after them.", "structure": {"cell": {"a": 3.924, "c": 8.579}, "sites": [["La", "1a", 0, 0, 0], ["Bi", "1b", 0.5, 0.5, 0.2965], ["Cu", "2c", 0.5, 0, 0.6567], ["O", "2c", 0.5, 0, 0.1614], ["S", "1a", 0, 0, 0.5071], ["S", "1b", 0.5, 0.5, 0.8286]], "relaxed_in": "r²SCAN", "starting_structure": "a calculated one from the Open Quantum Materials Database"}, "values": {"host_band_gap_eV": 1.42, "stable_charges": [1, 0], "further_charges_may_be_stable": true, "transition_levels": [{"charges": "+1/0", "above_valence_band_eV": null, "below_conduction_band_eV": null}]}, "ground_state": {"method": "r²SCAN", "program": "our DFT code", "energy_above_hull_meV_per_atom": 2, "magnetic_order": "none"}, "notes_on_the_results": {"notes": ["VASP then ran HSE06 on four of the defect's structures and on the perfect cell, with the atoms held. Those are the states that were stable in r²SCAN or might become so, with any other spin that lay lowest in PBEsol but that neither of the two could hold, and the hybrid hasn't tested any other charge. The valence-band top is the perfect cell's highest level, moved by r²SCAN's step from its k-point to the true top, and the gap of 1.4 eV is HSE06's by our DFT code. These values leave out spin–orbit coupling, which narrows the ground state's gap by 0.22 eV.", "As the Fermi level rises through the gap, the defect's charge goes from +1 to 0. (+1/0) isn't settled: at a charge of 0, a further electron may well be held like the one before it, but this method can't show by how much. It isn't known whether the defect can turn negative.", "Counting from the valence-band top, the study from r²SCAN's energies, in the same gap, has (+1/0) not settled.", "At a charge of +1, with five unpaired electrons and 93% of the atoms' spin on one Mn, it has 4 S at 2.37 to 2.44 Å and 4 Cu at 2.83 to 2.86 Å, where Cu had 4 S at 2.34 to 2.45 Å and 4 Cu at 2.77 Å.", "In HSE06 some of the charge is in a band at a charge of +4, +2 and 0, so those are left out.", "These further numbers aren't settled. A state at a charge of 0 isn't counted, since some of the charge is in a band. If it is counted, then by HSE06's own states, at +4, +2, +1 and 0, (+1/0) lies 0.34 eV inside the conduction band. The energy of so spread an electron depends on the cell. At its one k-point, the perfect crystal's lowest empty level lies 0.61 eV above the conduction-band bottom, and the electron gains up to 0.12 eV by exchange with itself."]}, "run_times": {"this_property": ["Our DFT code, r²SCAN single point, 2 runs (8 atoms): 11 s (64 k-points) and 16 s (294 k-points) on 4 vCPUs (Intel Xeon).", "Our DFT code, HSE06 single point (8 atoms, 128 k-points): 41 s on 16 vCPUs (Intel Xeon).", "Our DFT code, r²SCAN single point with band energies (8 atoms, 128 k-points, bands at 4 k-points): 11 s on 4 vCPUs (Intel Xeon).", "Our DFT code, r²SCAN DFPT Γ-point phonons, permittivity and Born charges with their ground state (8 atoms, 294 k-points, further k-points of its own for the field's response): 53 s on 16 vCPUs (AMD EPYC).", "pydefect, finite-size charge corrections, 31 runs: 2 to 4 s each on 4 vCPUs, summing to 76 s.", "Its runs, timed or not, include those on the perfect crystal, and the semilocal search for the defect's structures."]}}